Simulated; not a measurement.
{"formula": "Li2HPO3·H2O", "space_group": "P2_1/c", "property": "point defect", "of": {"defect": "F on O's site", "site": ["O", "4e", 0.2623, 0.1378, 0.2473]}, "method": {"name": "HSE06 supercell at one k-point, with the atoms held where r²SCAN+rVV10 left them after a search in PBEsol, and corrected for its size", "program": "VASP 6.6.1, with our DFT code for the band gap and the permittivities, and pydefect 0.10.1 for the correction"}, "notes": ["Only the nearest neighbours are listed, so longer bonds may be left out.", "The remaining notes are on the crystal's structure and ground state.", "The gap in r²SCAN+rVV10 is typically 20 to 30% too narrow, by our tests."], "caution": "Some of these results are doubtful; see the notes after them.", "values": {"host_band_gap_eV": 7.91, "stable_charges": [1, -1], "transition_levels": [{"charges": "+1/-1", "above_valence_band_eV": 4.05, "below_conduction_band_eV": 3.87}]}, "structure": {"cell": {"a": 4.985, "b": 8.975, "c": 16.646, "beta": 93.41}, "sites": [["Li", "4e", 0.1771, 0.1478, 0.0468], ["Li", "4e", 0.1887, 0.6796, 0.6114], ["Li", "4e", 0.3047, 0.6686, 0.9461], ["Li", "4e", 0.3069, 0.1569, 0.4399], ["H", "4e", 0.0755, 0.7358, 0.2511], ["H", "4e", 0.2271, 0.0111, 0.8078], ["H", "4e", 0.2271, 0.0632, 0.288], ["H", "4e", 0.3062, 0.0225, 0.6818], ["H", "4e", 0.2884, 0.0802, 0.1984], ["H", "4e", 0.3886, 0.7341, 0.2426], ["P", "4e", 0.2002, 0.0113, 0.602], ["P", "4e", 0.3023, 0.0019, 0.8905], ["O", "4e", 0.1054, 0.5066, 0.8952], ["O", "4e", 0.18, 0.6394, 0.4222], ["O", "4e", 0.185, 0.1425, 0.9276], ["O", "4e", 0.2238, 0.7112, 0.7281], ["O", "4e", 0.2623, 0.1378, 0.2473], ["O", "4e", 0.3021, 0.1481, 0.5581], ["O", "4e", 0.3106, 0.6331, 0.0671], ["O", "4e", 0.3907, 0.0002, 0.1028]], "relaxed_in": "r²SCAN+rVV10", "starting_structure": "a calculated one from the Materials Project"}, "ground_state": {"method": "r²SCAN+rVV10", "program": "our DFT code", "energy_above_hull_meV_per_atom": 18, "magnetic_order": "none"}, "notes_on_the_results": {"notes": ["Charges from +1 to −1 were calculated, in a supercell of 160 atoms whose images lie 10.0 Å apart. There, at one mean-value k-point, away from Γ, VASP relaxed 13 defect structures with PBEsol, and then, with r²SCAN+rVV10, the best at each charge that the defect held. A relaxation stops, often at its first step in the second functional, once it is predicted to gain under 4 meV more in the first or 8 meV in the second, and that gain is counted. One that runs out of steps may have up to 50 meV left. The size correction (after Kumagai and Oba) uses a static permittivity of 4.0 to 5.9 by axis. Of three sites it is on the one that is lowest at a charge of +1, by 0.49 and 0.54 eV in PBEsol. Its other charges were started only there, and on another site its levels may differ. Of the eight sites that O has, only three were calculated.", "VASP then ran HSE06 on four of the defect's structures and on the perfect cell, with the atoms held. Those are the states that were stable in r²SCAN or might become so, and the hybrid hasn't tested any other charge. The valence-band top is the perfect cell's highest level, moved by r²SCAN's step from its k-point to the true top, and the gap of 7.9 eV is HSE06's by our DFT code.", "As the Fermi level rises through the gap, the defect's charge goes from +1 to −1. (+1/−1) lies 4.05 eV above the valence-band top and 3.87 eV below the conduction-band bottom. It takes more than one electron at once (negative U), and there the charge 0 lies 1.97 eV higher.", "Counting from the valence-band top, the study from r²SCAN+rVV10's energies, in the same gap, has (+1/−1) at 3.81 eV.", "At a charge of +1, it has 1 H at 1.06 Å, where O had 2 H at 0.98 Å (of which 1 H is now 1.53 Å away), and lies 0.9 Å off the site, and 2 H atoms have moved 1.9 to 2.2 Å off their sites. At a charge of −1, it has 2 H at 1.55 to 1.63 Å and 1 Li at 1.86 Å, where O had 2 H at 0.98 Å (of which 2 H are now 1.99 to 2.73 Å away), and lies 1.3 Å off the site, and one H atom has moved 1.1 Å off its site.", "At a charge of −1, HSE06 leaves a force of 0.9 eV/Å, net of any in the perfect cell, on an atom, so that state might gain up to some tenths of an eV by relaxing.", "HSE06 often makes so wide a gap too narrow, by a few tenths of an eV or, in the widest, by over 2 eV, so levels may lie further from one edge or both than is given, and one just inside the true gap may be missed."], "on_the_method": {"known_error": "Twenty donors' levels were 0.13 eV from measured ones on average, but the eight deeper than 0.1 eV were 0.3 off and the worst 1.2."}}, "run_times": {"this_property": ["Our DFT code, r²SCAN single point, 2 runs (80 atoms): 9 s (16 k-points) and 26 s (60 k-points) on 16 vCPUs (AMD EPYC).", "Our DFT code, r²SCAN single point with band energies, 3 runs (80 atoms): from 11 s (16 k-points, bands at 5 k-points) to 33 s (16 k-points, bands at 44 k-points) on 16 vCPUs (AMD EPYC), summing to 57 s.", "Our DFT code, HSE06 single point with band energies (80 atoms, 8 k-points, bands at 2 k-points): 3.5 min on 32 vCPUs (AMD EPYC).", "Our DFT code, r²SCAN DFPT Γ-point phonons, permittivity and Born charges with their ground state (80 atoms, 16 k-points, further k-points of its own for the field's response): 4.7 min on 16 vCPUs (AMD EPYC).", "pydefect, finite-size charge corrections, 23 runs: 2 to 11 s each on 4 vCPUs, summing to 95 s.", "Its runs, timed or not, include those on the perfect crystal, and the semilocal search for the defect's structures."]}}